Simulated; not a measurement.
{"formula": "Ca2Rh5B4", "space_group": "Fmmm", "property": "thermal expansion", "method": {"name": "the quasi-harmonic approximation to first order (Grüneisen's relation), by finite displacements in r²SCAN", "program": "The DFT code for the forces and stresses, with our own scripts for the phonons and their sums", "known_error": "In our test of r²SCAN on 24 metals, mostly elements, the mean coefficient near 300 K was typically 10% from the measured one, and nine in ten were within 27%, while along an axis r²SCAN and PBEsol differed by up to 7 × 10⁻⁶/K in seven metals, and by 17 in a layered one."}, "notes": ["The phonons are frozen waves at one special wavevector, in a supercell of 22 atoms, with the crystal pulled and pushed by up to 0.8%.", "The modes and the stiffness are kept as at 0 K, so above 300 K a real crystal's coefficient usually rises further than these do.", "The full quasi-harmonic approximation, which lets the crystal soften as it swells and here, as a simplification, takes each frequency as a straight line in the strain, is no surer than the first order.", "In our test, a finer set of wavevectors typically moved the Grüneisen parameter of a group of modes by under 0.1, but by up to 0.4, and its mean frequency by up to 6%.", "The listed modes are at the volume of 0 K, and their Grüneisen parameters are for pressure from all sides. A single mode's is less sure than a group's, above all at a low frequency.", "In a metal the axes are much less sure than their mean.", "Left out are defects, melting and other changes of phase, and any anharmonicity beyond the modes' shift with strain.", "A mean coefficient is over the directions, and at one temperature unless a range is named. The bulk moduli are Reuss's bound. Those at 0 and 300 K are the static lattice's at those temperatures' volumes, so they have only the softening that comes from swelling. The modes are grouped by frequency, and their Grüneisen parameters are weighted by heat capacity. Those, the thermal pressures and any compliances are at the volume of 0 K with zero-point motion, and the mean coefficient is the thermal pressure over three times the modulus there.", "Wavevectors q are in the reciprocal axes of the conventional cell."], "values": {"mean_linear_expansion_at_300_K_1e-6_per_K": 8.3, "expansion_by_axis_at_300_K_1e-6_per_K": {"a": 10.5, "b": 7.3, "c": 7.0}, "thermal_pressure_by_axis_at_300_K_MPa_per_K": {"a": 4.7, "b": 3.5, "c": 4.3}, "compliances_at_0_K_per_TPa": {"S11": 3.4, "S22": 5.01, "S33": 3.38, "S12": -0.93, "S13": -0.53, "S23": -1.4}, "mean_linear_expansion_by_temperature_1e-6_per_K": {"100 K": 4.2, "200 K": 7.0, "300 K": 8.3, "400 K": 8.9, "500 K": 9.3, "700 K": 9.6, "1000 K": 9.9, "1300 K": 10.0}, "mean_linear_expansion_from_300_to_1000_K_1e-6_per_K": 9.4, "fully_quasi_harmonic_expansion_at_300_K_1e-6_per_K": 8.6, "electrons_part_of_expansion_1e-6_per_K": 0.1, "mean_gruneisen_parameter_at_300_K": 1.61, "mean_frequency_by_third_of_the_modes_cm-1": {"lowest": 132, "middle": 228, "highest": 500}, "gruneisen_parameter_by_third_of_the_modes": {"lowest": 1.6, "middle": 1.6, "highest": 1.5}, "part_of_mean_expansion_by_third_of_the_modes_1e-6_per_K": {"lowest": 3.2, "middle": 3.0, "highest": 2.0}, "thermal_pressure_at_300_K_MPa_per_K": 4.1, "zero_point_swelling_percent_of_volume": 0.61, "volume_at_300_K_Å3_per_atom": 13.76, "density_at_300_K_g_per_cm3": 7.0, "static_bulk_modulus_GPa": 169, "bulk_modulus_at_0_K_GPa": 165, "bulk_modulus_at_300_K_GPa": 162, "heat_capacity_at_constant_pressure_at_300_K_J_per_K_mol_atoms": 21.3, "specific_heat_at_300_K_J_per_g_K": 0.367, "electrons_part_of_heat_capacity_J_per_K_mol_atoms": 0.2, "calculated_wavevectors": [{"at": "q = (1/2, 1/2, 1/2)", "modes_as_cm-1_and_gruneisen_parameter": [[79, 0.8], [99, 2.2], [115, 1.5], [120, 1.5], [128, 1.8], [131, 1.6], [147, 1.9], [147, 1.9], [152, 1.4], [153, 1.8], [176, 1.81], [188, 2.01], [192, 1.83], [195, 1.37], [207, 1.46], [214, 1.39], [218, 1.5], [222, 1.62], [230, 1.95], [234, 1.35], [250, 1.88], [354, 1.72], [365, 1.39], [380, 1.26], [391, 1.16], [457, 1.47], [458, 1.58], [501, 1.67], [520, 1.13], [561, 1.76], [602, 1.96], [606, 1.96], [654, 1.87]]}]}, "measured": ["Measured: volume 13.54 Å³/atom (diffraction)."], "structure": {"cell": {"a": 5.471, "b": 9.772, "c": 11.2}, "sites": [["Ca", "8i", 0, 0, 0.3574], ["Rh", "4a", 0, 0, 0], ["Rh", "8e", 0.25, 0.25, 0], ["Rh", "8f", 0.25, 0.25, 0.25], ["B", "16m", 0, 0.1612, 0.1303]], "relaxed_in": "r²SCAN", "starting_structure": "a measured one from the Crystallography Open Database"}, "ground_state": {"method": "r²SCAN", "program": "dft", "energy_above_hull_meV_per_atom": 4, "magnetic_order": "none"}, "notes_on_the_results": {"notes": ["The wavevectors were chosen by the learned potentials PET-OMAD and PET-MAD, which give 8.2 and 10.6 × 10⁻⁶/K for the mean coefficient at 300 K, on structures that the potentials relaxed and DFT didn't. To judge by them, this set may miss the mean coefficient by 0.1 × 10⁻⁶/K, and an axis by 1.2.", "No mode at these wavevectors has a negative Grüneisen parameter.", "In DFT the crystal has no imaginary mode at the wavevectors that were calculated for these numbers, near the volume that zero-point motion gives it. The electrons are smeared by 0.25 eV, which can hide an instability that comes from states near the Fermi level. The crystal is stable throughout the zone in the learned potentials PET-OMAD, PET-MAD and PET-OMat, on structures that the potentials relaxed and DFT didn't.", "A separate calculation of its harmonic spectrum, by frozen waves, found no imaginary mode at its own wavevectors."]}, "run_times": {"this_property": ["The learned potential PET-OMAD, relaxation, and quasi-harmonic phonons in supercells (11-atom unit cell): 97 s on 4 vCPUs (AMD EPYC).", "The learned potential PET-MAD, relaxation, and quasi-harmonic phonons in supercells (11-atom unit cell): 2.4 min on 4 vCPUs (AMD EPYC).", "The learned potential PET-OMat, relaxation, and quasi-harmonic phonons in supercells (11-atom unit cell): 94 s on 4 vCPUs (AMD EPYC).", "r²SCAN single point, 22 runs (11 atoms, 8×8×8 k-mesh): 25 to 52 s each on 4 vCPUs, summing to 13 min.", "r²SCAN single point, 108 runs (22 atoms, 90 k-points): 13 to 24 s each on 16 vCPUs, summing to 34 min.", "Together these used 10 vCPU-hours."]}}